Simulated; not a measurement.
{"material": "amorphous Zn₃₃Sn₂₆In₂₁Ga₂₀ oxide", "nominal_atomic_percent": {"Ga": 8.11, "In": 8.52, "O": 59.43, "Sn": 10.55, "Zn": 13.39}, "how_its_cells_were_made": "The learned potential PET-MAD-S 1.6 cooled 6 melts of about 97 atoms (starting temperature 3400 to 4100 K) at 74 to 240 K/ps, with its pressure corrected to DFT's, to 45% of their starting temperature, and then to 300 K in a few ps. VASP, in r²SCAN+rVV10 without spin, then relaxed each glass's atoms and volume at 0 K. Springs kept the hot anions from pairing. So fast a quench leaves more disorder than a real glass has, and the composition may really crystallise or unmix.", "cells": 6, "density": {"method": "The volume that VASP's r²SCAN+rVV10 gave after the learned potential's quench.", "known_error": "It was 4% from the measured density (root mean square) in 45 oxide glasses and dense films.", "g_per_cm3": 6.08}, "thermal_conductivity": {"method": "Calculated by the harmonic theory of Allen and Feldman, in r²SCAN+rVV10 without spin, by our plane-wave PAW DFT code. That relaxed each cell's atoms again at its volume, to 0.003 eV/Å, and found its force constants by perturbation theory, at 500 eV and Γ. They were interpolated to 4×4×4 wavevectors, with the long-ranged forces of the Born charges. A mode's diffusivity sums its couplings to the others by the heat flux, and we gave that sum's delta function a Gaussian's standard deviation of 1 to 1.1 meV, which is four spacings of the lower half of the modes. The modes have Bose–Einstein statistics, and the structure is frozen at every temperature. Anharmonicity, the long free paths of sound waves, any electrons' heat and a film's interfaces are left out.", "known_error": "It usually reads low, and it failed its check on films. For about 55 bulk oxide glasses at room temperature, it gave a median 0.8 of the measured value, and 0.65 to 1.1 for eight in ten. About a quarter of those were measured as diffusivities, which we multiplied by our own heat capacities. For 19 oxide and nitride films the median was 0.8 too, but that range was 0.5 to 1.6, and it predicted the changes between one laboratory's films no better than assuming none. In–Zn and In–Ga–Zn oxides read 0.45 to 0.75, and no oxide of Hf or Zr could be checked. Other temperatures are nearly unchecked, and the cold values can be much lower still, as Si₃N₄'s was at 100 K.", "numerical_tests": "In tests on three to fourteen oxide cells each, other k-points, a higher cutoff or HSE06 moved the value at 300 K by under 2%. Twice the atoms moved Al₂O₃'s by 2%, and SiO₂'s by −1 ± 8%. VASP's force constants, with our own sum, agreed within 3% in two cells.", "at_300_k_w_per_m_k": 0.806, "its_standard_error_over_the_cells": 0.02, "by_cell_at_300_k_w_per_m_k": {"1": 0.805, "2": 0.768, "3": 0.883, "4": 0.797, "5": 0.775, "6": 0.806}, "thermal_diffusivity_at_300_k_mm2_per_s": 0.316, "by_temperature_w_per_m_k": {"100 K": 0.448, "150 K": 0.592, "200 K": 0.691, "250 K": 0.758, "300 K": 0.806, "400 K": 0.863, "500 K": 0.894, "600 K": 0.912}}, "minimum_thermal_conductivity": {"method": "Cahill and Pohl's formula, for comparison, with the speeds of sound from Voigt's averages of VASP's r²SCAN+rVV10 elastic constants. For those a learned potential proposed how the ions follow a strain.", "known_error": "For about 75 oxides and nitrides, the value at 300 K was a median 1.0 times the measured one, and 0.7 to 1.6 for eight in ten. Such cells' Young's moduli average about a fifth under the measured ones, so the speeds are probably a tenth low.", "longitudinal_and_transverse_speeds_km_per_s": [5.07, 2.55], "at_300_k_w_per_m_k": 0.93, "at_high_temperature_w_per_m_k": 1.0}, "thermodynamics": {"method": "Our harmonic sums over the same r²SCAN+rVV10 modes of our DFT code, at constant volume.", "known_error": "They weren't checked against measurements. They leave out anharmonicity, expansion, the glass transition and the configurational entropy.", "heat_capacity_j_per_g_k": {"100 K": 0.185, "150 K": 0.271, "200 K": 0.336, "250 K": 0.384, "300 K": 0.419, "400 K": 0.463, "500 K": 0.487, "600 K": 0.502}, "vibrational_entropy_at_300_k_j_per_k_and_mole_of_atoms": 21.3, "zero_point_energy_mev_per_atom": 64.0}, "vibrations": {"method": "Our sums over the same harmonic r²SCAN+rVV10 modes and Allen–Feldman diffusivities of our DFT code, with the cells pooled. A participation ratio is 1 where all atoms share a mode's energy equally.", "known_error": "They weren't checked against measurements. In four cells of various glasses, VASP's wavenumbers agreed within about 5 cm⁻¹ (root mean square). So small a cell describes the lowest band poorly, and overstates a localised mode's participation ratio.", "columns": ["per cent of the modes", "their mean diffusivity in mm²/s", "per cent of the conductivity at 300 K", "their mean participation ratio at Γ", "per cent of the infrared intensity at Γ, by the Born charges of every cell"], "by_wavenumber_per_cm": {"0 to 50": [1.6, 0.945, 6.1, 0.16, 0.2], "50 to 100": [8.6, 0.465, 16.1, 0.28, 1.1], "100 to 150": [11.9, 0.4, 18.8, 0.33, 2.0], "150 to 200": [10.1, 0.38, 14.8, 0.38, 3.9], "200 to 250": [9.0, 0.314, 10.4, 0.39, 5.3], "250 to 300": [7.8, 0.239, 6.7, 0.38, 6.3], "300 to 350": [6.4, 0.204, 4.4, 0.33, 10.0], "350 to 400": [5.8, 0.2, 3.7, 0.26, 13.3], "400 to 450": [6.0, 0.236, 4.2, 0.25, 14.9], "450 to 500": [6.2, 0.265, 4.4, 0.27, 12.4], "500 to 550": [6.1, 0.244, 3.7, 0.25, 9.7], "550 to 600": [5.4, 0.227, 2.8, 0.24, 6.8], "600 to 650": [5.2, 0.207, 2.2, 0.21, 6.3], "650 to 700": [5.0, 0.151, 1.4, 0.15, 3.6], "700 to 750": [3.0, 0.079, 0.4, 0.07, 2.5], "750 to 800": [1.3, 0.039, 0.1, 0.04, 1.0], "800 to 850": [0.4, 0.022, 0.0, 0.03, 0.6]}}, "dielectric_response": {"method": "Perturbation theory in r²SCAN+rVV10 by our DFT code, on a shifted 2×2×2 mesh, with the ions' part from the harmonic modes at Γ. One soft mode can dominate that part in a cell, so these are medians over every cell.", "known_error": "These weren't themselves checked against measurements. In 356 oxide cells both constants were a median 2% above those of a method in VASP, whose static constant erred by about 25% against measured oxides. That one was 1.6 to 1.8 times too high for five of nine films with much La or Zr, and only 0.4 to 0.6 of the four highest measured constants, those of Nb₂O₅, SrTa₂O₆, LaLuO₃ and a bismuth borate.", "electronic_dielectric_constant": 4.14, "static_dielectric_constant": 14.1, "mean_born_charges_e": {"Ga": 2.97, "In": 3.26, "O": -2.06, "Sn": 3.96, "Zn": 2.17}}, "notes_on_the_results": {"remarks": ["1 of the 6 melts showed Bragg peaks at first, and ended amorphous only when cooled again, faster."]}, "run_times": ["r²SCAN+rVV10 relaxation, perturbation theory with a field and Allen–Feldman sums in our DFT code, 6 runs (96 to 99 atoms): 567 to 811 s each on 16 vCPUs (AMD EPYC)."]}